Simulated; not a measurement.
{"property": "how strain changes a hop's barrier", "host": "fcc Cu", "formula": "Cu", "defect": "an interstitial He", "symbol": "He_i", "method": "Plane-wave PAW DFT, in a supercell of 108 sites with 4×4×4 k-points, Methfessel–Paxton smearing of 0.2 eV and the defect's own symmetry, at 0 K and without vibrations, dispersion or spin–orbit coupling. The starts are the lowest form and the highest saddle of the lowest path for long-range travel that a search with elastic bands had found in r²SCAN, without strain and with an older build. PBEsol relaxed the atoms to 0.005 eV/Å without strain, and to 0.01 at each strain of the series. The saddle, to twice those forces, came from a minimum-mode search on 2×2×2 k-points that tested its curvature and order once but not its ends, and was mostly followed by relaxations across that mode and our own Newton steps along it. r²SCAN and RPBE each moved the atoms again, without strain. Each method has its own lattice and elastic constants, and its cutoff's middle is 390 eV in PBEsol, 450 eV in r²SCAN and 390 eV in RPBE. Each relaxed cell was searched for lower electronic states of that symmetry. A strained one starts from the unstrained structure and magnetic order, so another form may come lower under strain. Dipoles come from the stress less the perfect supercell's, averaged over the defect's own symmetry.", "known_error": "This kind missed its check against measurements. The main methods missed five measured migration volumes, all small and four of them in metals, by 93% of their mean size on average, and one in its sign. PBEsol came within 15% on average of ten activation volumes of diffusion in Cu, Ag, Au and Al, but those are mostly the vacancy's formation. Five interstitials' anisotropies at rest in bcc metals came within 4% on average, though four were measured only as one range. No compound or saddle's anisotropy was checked. The k-mesh suits the barrier and the migration volume, in which its error mostly cancels, but is coarse for each state's own relaxation volume and dipole. ", "definitions": "Strain and stress are positive in tension. The conventional cell's a lies along x and its b in the plane of x and y, and tensors are listed as xx, yy, zz, yz, xz and xy. The elastic dipole is minus the formation energy's slope in the strain, with the atoms' chemical potentials fixed. The relaxation volume is that energy's slope in the pressure, where 1 Å³ is 6.24 meV/GPa. It's the crystal's change of volume at a fixed number of sites. An atom's listed neighbours are only its nearest, and may leave out bonds that are over about a tenth longer. The barrier is the saddle's energy over the lowest form's, which needn't lie beside it, and leaves out the defect's formation. The migration dipole is the saddle's less the mean over the lowest form's orientations, and a positive migration volume means that pressure raises the barrier. Under biaxial strain the crystal is a film on the named plane with a free face, and under uniaxial stress a bar along the named direction with free sides, both by linear elasticity. Slopes are for the printed orientation under each equivalent plane or direction. The series takes at each sign the one that lowers the energy most, as if the defect could turn, and does so for the form and the saddle separately, so it gives the easiest copy of this hop, which needn't be enough for long-range travel. The barrier's slopes hold only while a strain splits the lowest form's orientations by less than kT.", "notes": [], "host_crystal": {"space_group": "Fm-3m", "a_b_c_Å": {"PBEsol": [3.563, 3.563, 3.563], "r²SCAN": [3.576, 3.576, 3.576], "RPBE": [3.673, 3.673, 3.673]}, "volume_per_atom_Å3": {"PBEsol": 11.31, "r²SCAN": 11.43, "RPBE": 12.39}, "bulk_modulus_GPa": {"PBEsol": 168, "r²SCAN": 163, "RPBE": 124}, "elastic_constants_in_PBEsol_GPa": {"C11": 210, "C12": 148, "C44": 93}}, "lowest_form": {"structure_in_PBEsol": {"point_group_within_0.04_Å": "-43m", "in_words": "One He lies between the sites, with 4 Cu at 1.83 Å.", "nearest_atoms_Å": ["He 0.00 0.00 0.00", "Cu -1.06 1.06 1.06", "Cu -1.06 -1.06 -1.06", "Cu 1.06 1.06 -1.06", "Cu 1.06 -1.06 1.06"]}, "Bader_charges_and_volumes_in_PBEsol": "He -0.11 e and 3.8 Å³", "elastic_dipole_eV": {"PBEsol": [10.6, 10.6, 10.6, 0.0, 0.0, 0.0], "r²SCAN": [10.9, 10.9, 10.9, 0.0, 0.0, 0.0], "RPBE": [10.2, 10.2, 10.2, 0.0, 0.0, 0.0]}, "relaxation_volume_Å3": {"PBEsol": 10.1, "r²SCAN": 10.8, "RPBE": 13.1}}, "saddle": {"structure_in_PBEsol": {"point_group_within_0.04_Å": "3m", "in_words": "One He lies between the sites, with 3 Cu at 1.78 Å. The host's other largest moves are Cu by 0.32 Å, Cu by 0.32 Å and Cu by 0.32 Å.", "nearest_atoms_Å": ["He 0.00 0.00 0.00", "Cu 1.58 -0.58 -0.58", "Cu -0.58 -0.58 1.58", "Cu -0.58 1.58 -0.58"]}, "Bader_charges_and_volumes_in_PBEsol": "He -0.12 e and 3.7 Å³", "elastic_dipole_eV": {"PBEsol": [10.4, 10.4, 10.4, -0.9, -0.9, -0.9], "r²SCAN": [10.7, 10.7, 10.7, -0.8, -0.8, -0.8], "RPBE": [10.0, 10.0, 10.0, -0.9, -0.9, -0.9]}, "relaxation_volume_Å3": {"PBEsol": 9.9, "r²SCAN": 10.5, "RPBE": 12.9}}, "hop": {"largest_moves_between_its_ends": "He by (0.9, 0.9, 0.9) Å", "barrier_eV": {"PBEsol": 0.06, "r²SCAN": 0.09, "RPBE": 0.06}, "migration_dipole_eV": {"PBEsol": [-0.2, -0.2, -0.2, -0.9, -0.9, -0.9], "r²SCAN": [-0.3, -0.3, -0.3, -0.8, -0.8, -0.8], "RPBE": [-0.2, -0.2, -0.2, -0.9, -0.9, -0.9]}, "migration_volume_Å3": {"PBEsol": -0.2, "r²SCAN": -0.3, "RPBE": -0.2}, "slopes_of_the_barrier": {"meV_per_%_of_biaxial_strain": {"(1 1 1)": {"PBEsol": -30, "r²SCAN": -25, "RPBE": -28}, "(1 -1 -1), (1 1 -1), (1 -1 1)": {"PBEsol": 13, "r²SCAN": 13, "RPBE": 12}}, "meV_per_%_of_strain_under_uniaxial_stress": {"[1 0 0], [0 1 0], [0 0 1]": {"PBEsol": 0, "r²SCAN": 0, "RPBE": 0}}}, "classical_rates_with_an_assumed_prefactor_of_1e13_per_s": {"at_400_°C": "A method's barrier is under 3 kT, so such a rate doesn't apply."}}, "agreement_of_the_methods": "Each of the defect's volumes and slopes has 3 methods. Of the 4 that aren't close to zero, they agree on every sign, and their range is a median 19% of the largest size.", "series_in_PBEsol": {"hydrostatic_pressure": {"volume_change_%": [-1.5, 0.0, 1.5], "pressure_GPa": [2.62, 0.0, -2.42], "lowest_form": {"mean_distance_from_He_to_its_4_nearest_Cu_Å": [1.818, 1.835, 1.852]}, "saddle": {"mean_distance_from_He_to_its_3_nearest_Cu_Å": [1.768, 1.784, 1.801]}, "barrier_eV": [0.059, 0.062, 0.065]}, "biaxial_strain_on_(1 1 1)_unless_another_is_named": {"strain_%": [-2.0, -1.0, 0.0, 1.0, 2.0], "stress_GPa": [-7.39, -3.45, 0.0, 3.0, 5.59], "volume_change_per_unit_strain": 1.28, "lowest_form": {"mean_distance_from_He_to_its_4_nearest_Cu_Å": [1.826, 1.825, 1.835, 1.853, 1.875]}, "saddle": {"plane": ["(1 -1 -1)", "(1 -1 -1)", null, "(1 1 1)", "(1 1 1)"], "mean_distance_from_He_to_its_3_nearest_Cu_Å": [1.781, 1.777, 1.784, 1.819, 1.868]}, "barrier_eV": [0.044, 0.049, 0.062, 0.045, 0.046]}, "uniaxial_stress_along_[1 0 0]_unless_another_is_named": {"strain_%": [-1.0, 0.0, 1.0], "stress_GPa": [-0.84, 0.0, 0.92], "volume_change_per_unit_strain": 0.17, "lowest_form": {"mean_distance_from_He_to_its_4_nearest_Cu_Å": [1.833, 1.835, 1.837]}, "saddle": {"mean_distance_from_He_to_its_3_nearest_Cu_Å": [1.782, 1.784, 1.786]}, "barrier_eV": [0.062, 0.062, 0.063]}}, "run_times": ["PBEsol relaxation and search for lower states of the perfect supercell, in the DFT code (108 atoms): 77 s on 16 vCPUs (AMD EPYC).", "PBEsol relaxation and search for lower states, in the DFT code (109 atoms): 271 s on 16 vCPUs (AMD EPYC).", "PBEsol relaxations and searches for lower states under strain of the perfect supercell, in the DFT code, 4 runs (108 atoms): 120 to 403 s each on 16 vCPUs (AMD EPYC).", "PBEsol relaxations and searches for lower states under strain, in the DFT code, 3 runs (109 atoms): 334 to 1,117 s each on 16 vCPUs (AMD EPYC, Intel Xeon).", "PBEsol saddle search, in the DFT code (109 atoms): 1,329 s on 16 vCPUs (Intel Xeon).", "PBEsol saddle search and search for lower states, in the DFT code (109 atoms): 473 s on 16 vCPUs (Intel Xeon).", "PBEsol saddle searches and searches for lower states under strain, in the DFT code (109 atoms): 560 s on 16 vCPUs (Intel Xeon).", "PBEsol saddle searches and searches for lower states under strain, in the DFT code, in which at least one calculation stopped for want of memory, 2 runs (109 atoms): 517 to 875 s each on 16 vCPUs (AMD EPYC).", "PBEsol saddle searches and searches for lower states under strain, in the DFT code, 2 runs (109 atoms): 610 to 1,253 s each on 32 vCPUs (AMD EPYC, Intel Xeon).", "r²SCAN relaxation and search for lower states of the perfect supercell, in the DFT code (108 atoms): 148 s on 16 vCPUs (AMD EPYC).", "r²SCAN relaxation and search for lower states, in the DFT code (109 atoms): 267 s on 16 vCPUs (Intel Xeon).", "r²SCAN saddle search and search for lower states, in the DFT code (109 atoms): 571 s on 16 vCPUs (Intel Xeon).", "RPBE relaxation and search for lower states of the perfect supercell, in the DFT code (108 atoms): 75 s on 16 vCPUs (AMD EPYC).", "RPBE relaxation and search for lower states, in the DFT code (109 atoms): 185 s on 16 vCPUs (Intel Xeon).", "RPBE saddle search and search for lower states, in the DFT code (109 atoms): 418 s on 16 vCPUs (Intel Xeon)."]}